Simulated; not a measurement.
{"formula": "KSiF5", "space_group": "Imm2", "property": "refractive index and optical absorption", "method": {"name": "r²SCAN by independent particles, moved to HSE06's gap, without excitons, local fields, phonons or spin–orbit coupling", "program": "dft", "known_error": "In our tests on 54 crystals with direct gaps over 1.2 eV, it missed the refractive index measured below the gap by 3% on average, while Abbe numbers were about a quarter too high, and absorption near the edge was often only half the measured."}, "notes": ["The onsets rest on HSE06's gap, which is too narrow in such halides, and leave out excitons, which lower a real edge and so take back part of that error. In our tests on five, that gap lay from 1.5 eV under the measured edge of absorption to 0.3 above it.", "The remaining notes are on the crystal's structure and ground state.", "The gap of a halide in r²SCAN is typically 25 to 35% too narrow, by our tests."], "structure": {"cell": {"a": 6.242, "b": 8.202, "c": 4.576}, "sites": [["K", "2a", 0, 0, 0], ["Si", "2b", 0, 0.5, 0.0197], ["F", "2b", 0, 0.5, 0.3718], ["F", "4c", 0.2326, 0, 0.5008], ["F", "4d", 0, 0.3179, 0.8811]], "relaxed_in": "r²SCAN", "starting_structure": "a calculated one from the Alexandria database"}, "values": {"refractive_index_at_long_wavelengths": 1.31, "electronic_permittivity": 1.71, "refractive_index_at_589_nm": 1.31, "birefringence_at_long_wavelengths": 0.002, "birefringence_at_589_nm": 0.002, "abbe_number": 130, "onset_of_direct_absorption_at_1_per_μm_eV": 9.91, "onset_above_band_gap_eV": 0.86, "onset_of_direct_absorption_at_10_per_μm_eV": 10.89, "direct_absorption_at_589_nm_per_μm": 0, "efficiency_of_an_ideal_solar_cell_0.5_μm_thick_by_direct_absorption_percent": 0.0}, "ground_state": {"method": "r²SCAN", "program": "dft", "energy_above_hull_meV_per_atom": 35, "magnetic_order": "none"}, "notes_on_the_results": {"notes": ["Every transition is moved up by 1.38 eV, which makes the least direct gap 9.05 eV, as in HSE06. That is also its band gap.", "The transition across r²SCAN's least direct gap, at Γ, is forbidden or nearly so: its Kane energy 2|p|²/m is under 0.01 eV. The first transition at that point whose mean Kane energy is 1 eV or more lies 1.00 eV higher.", "Direct absorption that is under 1 per μm, but can still matter in a thick piece, begins at the least direct gap of 9.05 eV.", "Some polarisation reaches 1 per μm at 9.68 eV, and at 10.05 eV all of them do, a spread of 0.37 eV. By axis, it is first reached at 9.68 eV along a, 9.90 eV along b and 10.05 eV along c.", "Up to 16 eV, the mean ε₂, smoothed by 0.1 eV, has a peak of 1.0 at 15.0 eV."]}, "run_times": {"this_property": ["HSE06 single point with band energies (7 atoms, 45 k-points, bands at 5 k-points): 5 s on 16 vCPUs (AMD EPYC 9R45).", "r²SCAN single point with independent-particle optics (7 atoms, 144 k-points, 72-point k-mesh for the optics, 54 bands, k·p interpolation between the k-points): 29 s on 4 vCPUs (Intel Xeon).", "r²SCAN single point with independent-particle optics (7 atoms, 144 k-points, 1 k-point for the optics, 20 empty bands): 7 s on 4 vCPUs (AMD EPYC).", "Together these used 3.7 vCPU-minutes."]}}